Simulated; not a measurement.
{"formula": "CaAgAu2", "space_group": "Pmmn", "property": "electric field gradients and quadrupole couplings", "method": {"name": "r²SCAN", "program": "dft", "known_error": "These runs use's own PAW data, which differ from the ground state's."}, "notes": ["The gradients are for atoms at rest. Vzz is the tensor's principal value of largest size. A coupling is the size of eQVzz/h, for the isotope's tabulated quadrupole moment Q (Stone, IAEA, INDC(NDS)-0833, 2021).", "Spin–orbit coupling is left out, which can move the gradients at and beside Au. In our tests it moved some heavy elements' by next to nothing, and Bi's in Bi₂Se₃ by over half."], "caution": "Some of these results are doubtful; see the notes after them.", "values": {"sites": {"Ca": {"Vzz_1e21_V_per_m2": 0.23, "asymmetry": 0.4, "isotope": "43Ca", "quadrupole_coupling_size_MHz": 0.226, "highest_NQR_line_MHz": 0.048}, "Ag": {"Vzz_1e21_V_per_m2": 2.35, "asymmetry": 0.34}, "Au": {"Vzz_1e21_V_per_m2": 4.27, "asymmetry": 0.54, "Vzz_axis": "along its bonds to Ag and Ca", "isotope": "197Au", "quadrupole_coupling_size_MHz": 56.5, "highest_NQR_line_MHz": 29.6}}}, "structure": {"origin_choice": 2, "cell": {"a": 4.882, "b": 6.426, "c": 5.146}, "sites": [["Ca", "2a", 0.25, 0.25, 0.1826], ["Ag", "2b", 0.25, 0.75, 0.2097], ["Au", "4e", 0.25, 0.0039, 0.6835]], "relaxed_in": "r²SCAN", "starting_structure": "a calculated one from the Alexandria database"}, "ground_state": {"method": "r²SCAN", "program": "dft", "energy_above_hull_meV_per_atom": 63, "magnetic_order": "none"}, "notes_on_the_results": {"notes": ["By Löwdin's projections in the DFT code, Au's d orbitals hold 9.75 electrons, and dxy + dx²−y² − (dxz + dyz)/2 − dz² is 0.00, with z along the axis of Vzz. These counts move charge from anions to cations, so they compare only between sites with like neighbours, and to about 0.03 electron. A positive imbalance makes Vzz more positive, but uneven p orbitals, which aren't counted, often outweigh it.", "The gradient at Au is less sure than the known error says. Those of linear gold(I) were 11 to 38% too small, and those of square-planar gold(III) up to 1.9 mm/s off, most of all where the measured one is near zero.", "At Ca and Ag, a coarser mesh of k-points may change the gradient by up to a quarter, or by 0.04 × 10²¹ V/m² where it is small."]}, "run_times": {"this_property": ["r²SCAN single point with electric field gradients (8 atoms, 2,376 k-points): 2.6 min on 4 vCPUs (Intel Xeon).", "r²SCAN single point with electric field gradients on a coarser k-mesh as a check (8 atoms, 1,134 k-points): 58 s on 4 vCPUs (Intel Xeon).", "r²SCAN single point (8 atoms, 560 k-points): 34 s on 4 vCPUs (AMD EPYC).", "Together these used 16 vCPU-minutes."]}}